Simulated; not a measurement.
{"formula": "ZnSc2Se4", "space_group": "Fd-3m", "property": "band gap", "method": {"name": "HSE06, without phonons or spin–orbit coupling, but for the values that name the coupling", "program": "dft", "known_error": "In our tests on 150 semiconductors to which it gave 1 to 4 eV, HSE06 missed the measured gap by 0.3 eV on average, and was up to about 1 eV too narrow in ionic ones."}, "notes": ["The change that spin–orbit coupling makes to the gap is from HSE06 made self-consistent with it.", "In our tests on 16 gaps under 4 eV, HSE06 with the coupling was 0.2 eV narrower than measured on average, and it can be 1 eV narrower in an ionic crystal."], "values": {"band_gap_eV": 1.01, "gap_type": "direct", "valence_top_at": "Γ", "conduction_bottom_at": "Γ", "least_direct_gap_eV": 1.01, "band_gap_with_spin_orbit_eV": 0.85, "least_direct_gap_with_spin_orbit_eV": 0.85}, "measured": ["Measured: band gap 1.35 eV (powder, diffuse reflectance).", "Measured: band gap 1.33 eV (powder, band-to-band photoluminescence peak)."], "structure": {"origin_choice": 2, "cell": {"a": 10.999}, "sites": [["Zn", "8a", 0.125, 0.125, 0.125], ["Sc", "16d", 0.5, 0.5, 0.5], ["Se", "32e", 0.2545, 0.2545, 0.2545]], "relaxed_in": "r²SCAN", "starting_structure": "a calculated one from the Materials Project"}, "ground_state": {"method": "r²SCAN", "program": "dft", "energy_above_hull_meV_per_atom": 14, "band_gap_eV": 0.52, "magnetic_order": "none"}, "run_times": {"this_property": ["HSE06 single point (14 atoms, 4×4×4 k-mesh): 31 s on 16 vCPUs (AMD EPYC).", "r²SCAN+SOC single point with band energies (14 atoms, 4×4×4 k-mesh, with a search for the band edges over many further k-points): 11 s on 16 vCPUs (AMD EPYC).", "HSE06 single point with band energies (14 atoms, 3×3×3 k-mesh, bands at 1 k-point): 37 s on 16 vCPUs (AMD EPYC).", "HSE06+SOC single point (14 atoms, 3×3×3 k-mesh): 2.0 min on 16 vCPUs (AMD EPYC).", "Together these used 53 vCPU-minutes."]}}